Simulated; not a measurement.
{"formula": "CsK3Na2Sb2", "space_group": "P3m1", "property": "Mössbauer parameters", "of": {"nucleus": "121Sb"}, "method": {"name": "r²SCAN+rVV10", "program": "dft", "known_error": "In our tests its isomer shifts missed 16 measured ones by 0.5 mm/s on average, and its quadrupole couplings missed 83 measured ones of various elements, three of them Sb's, by 10% in the median."}, "notes": ["The parameters are for atoms at rest. Velocities are for the γ ray of 37.13 keV. The coupling is eQVzz, for the ground level's tabulated quadrupole moment Q of −543 mb (Stone, IAEA, INDC(NDS)-0833, 2021). A site's number counts its element's sites in the structure's order.", "The isomer shift is against InSb, from the density at the nucleus by a straight line that is fitted to the measured shifts of 16 sites. In our tests that line put InSb itself at +0.47 mm/s, and not at zero. How well it ranks similar crystals hasn't been tested.", "Spin–orbit coupling is left out, which can move the gradients at and beside Sb. In our tests it moved some heavy elements' by next to nothing, and Bi's in Bi₂Se₃ by over half.", "The remaining notes are on the crystal's structure and ground state.", "Without spin–orbit coupling, a narrow gap in r²SCAN+rVV10 of a compound of Sb, Te, Hg or Tl can be too wide as well as too narrow.", "With spin–orbit coupling a gap in r²SCAN+rVV10 is usually too narrow, so it needn't be nearer the real one than the gap without."], "structure": {"cell": {"a": 5.624, "c": 11.394}, "sites": [["Cs", "1a", 0, 0, 0], ["K", "1a", 0, 0, 0.3316], ["K", "1b", "1/3", "2/3", 0.4974], ["K", "1b", "1/3", "2/3", 0.8169], ["Na", "1c", "2/3", "1/3", 0.1867], ["Na", "1c", "2/3", "1/3", 0.6515], ["Sb", "1a", 0, 0, 0.6549], ["Sb", "1b", "1/3", "2/3", 0.1791]], "relaxed_in": "r²SCAN+rVV10", "starting_structure": "a calculated one from the Open Quantum Materials Database"}, "values": {"sites": {"Sb1": {"isomer_shift_mm_per_s": 1.06, "quadrupole_coupling_mm_per_s": 0.97, "Vzz_1e21_V_per_m2": -2.22, "asymmetry": 0, "Vzz_axis": "along c"}, "Sb2": {"isomer_shift_mm_per_s": 1.03, "quadrupole_coupling_mm_per_s": -1.17, "Vzz_1e21_V_per_m2": 2.68, "asymmetry": 0, "Vzz_axis": "along c (towards a neighbouring K)"}}, "mean_isomer_shift_mm_per_s": 1.05}, "ground_state": {"method": "r²SCAN+rVV10", "program": "dft", "energy_above_hull_meV_per_atom": 25, "magnetic_order": "none"}, "notes_on_the_results": {"notes": ["By Löwdin's projections, Sb1's valence shell holds 1.74 s and 4.68 p electrons, of which the p orbital along the axis of Vzz holds 1.55 electrons, and the two across it 1.56 each on average; Sb2's valence shell holds 1.69 s and 4.47 p electrons, of which the p orbital along the axis of Vzz holds 1.50 electrons, and the two across it 1.49 each on average. These counts move charge from anions to cations, so they compare only between sites with like neighbours, and to about 0.03 electron. In our tests an imbalance of under 0.2 electron followed the gradient poorly. In a few test crystals an s electron was worth about −19 mm/s of shift, and a p electron +1."]}, "run_times": {"this_property": ["r²SCAN+rVV10 single point with electric field gradients (8 atoms, 196 k-points): 44 s on 4 vCPUs (Intel Xeon).", "r²SCAN+rVV10 single point (8 atoms, 196 k-points): 63 s on 4 vCPUs (Intel Xeon).", "Together these used 7.1 vCPU-minutes."]}}